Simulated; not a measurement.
{"formula": "Ca2IrSn8", "space_group": "P4/mmm", "property": "Mössbauer parameters", "of": {"nucleus": "119Sn"}, "method": {"name": "r²SCAN", "program": "dft", "known_error": "In our tests its isomer shifts missed 27 measured ones by 0.12 mm/s on average, and its splittings were typically a quarter off, and too large for tin(II)."}, "notes": ["The parameters are for atoms at rest. Velocities are for the γ ray of 23.87 keV. The splitting has the sign of eQVzz, for the excited level's tabulated quadrupole moment Q of −132 mb (Stone, IAEA, INDC(NDS)-0833, 2021). A site's number counts its element's sites in the structure's order.", "The isomer shift is against CaSnO₃ or SnO₂, from the density at the nucleus by a straight line that is fitted to the measured shifts of 27 sites. How well it ranks similar crystals hasn't been tested.", "Spin–orbit coupling is left out, which can move the gradients at and beside Ir and Sn. In our tests it moved some heavy elements' by next to nothing, and Bi's in Bi₂Se₃ by over half.", "The remaining notes are on the crystal's structure and ground state.", "r²SCAN puts grey tin, the reference for Sn, about 0.1 eV per atom too far below white tin, the metal (against the real difference in Mehl et al., arXiv:2010.07168). So a metal's formation energy can be about 0.1 eV too high for each Sn atom, as our fit to measured intermetallics also finds, with a wide scatter. That changes its energy above the hull only where elemental Sn is a competing phase."], "structure": {"cell": {"a": 4.692, "c": 12.58}, "sites": [["Ca", "2g", 0, 0, 0.3069], ["Ir", "1a", 0, 0, 0], ["Sn", "2e", 0, 0.5, 0.5], ["Sn", "2h", 0.5, 0.5, 0.3044], ["Sn", "4i", 0, 0.5, 0.1209]], "relaxed_in": "r²SCAN", "starting_structure": "a calculated one from the Alexandria database"}, "values": {"sites": {"Sn1": {"isomer_shift_mm_per_s": 2.57, "quadrupole_splitting_mm_per_s": -0.92, "Vzz_1e21_V_per_m2": 11.1, "asymmetry": 0.06, "Vzz_axis": "at right angles to c"}, "Sn2": {"isomer_shift_mm_per_s": 2.61, "quadrupole_splitting_mm_per_s": -1.04, "Vzz_1e21_V_per_m2": 12.5, "asymmetry": 0, "Vzz_axis": "along c"}, "Sn3": {"isomer_shift_mm_per_s": 2.28, "quadrupole_splitting_mm_per_s": -1.4, "Vzz_1e21_V_per_m2": 16.8, "asymmetry": 0.14, "Vzz_axis": "at right angles to c"}}, "mean_isomer_shift_mm_per_s": 2.43}, "ground_state": {"method": "r²SCAN", "program": "dft", "energy_above_hull_meV_per_atom": 85, "magnetic_order": "none"}, "notes_on_the_results": {"notes": ["By Löwdin's projections, Sn1's valence shell holds 1.58 s and 2.55 p electrons, of which the p orbital along the axis of Vzz holds 0.74 electrons, and the two across it 0.91 each on average; Sn2's valence shell holds 1.58 s and 2.58 p electrons, of which the p orbital along the axis of Vzz holds 0.74 electrons, and the two across it 0.92 each on average; Sn3's valence shell holds 1.50 s and 2.55 p electrons, of which the p orbital along the axis of Vzz holds 0.73 electrons, and the two across it 0.91 each on average. These counts move charge from anions to cations, so they compare only between sites with like neighbours, and to about 0.03 electron. In our tests an imbalance of under 0.2 electron followed the gradient poorly. In a few test crystals an s electron was worth about +3.6 mm/s of shift, and a p electron −0.4."]}, "run_times": {"this_property": ["r²SCAN single point with electric field gradients (11 atoms, 726 k-points): 7 s on 16 vCPUs (AMD EPYC).", "r²SCAN single point with electric field gradients (11 atoms, 324 k-points): 42 s on 4 vCPUs (Intel Xeon).", "r²SCAN single point (11 atoms, 324 k-points): 43 s on 4 vCPUs (Intel Xeon).", "Together these used 7.5 vCPU-minutes."]}}